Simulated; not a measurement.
{"formula": "Rb2NaVOF5", "space_group": "I4mm", "property": "refractive index and optical absorption", "method": {"name": "r²SCAN+U by independent particles, moved to HSE06's gap, without excitons, local fields, phonons or spin–orbit coupling", "program": "dft", "known_error": "We have no test on magnets, and in our tests on 54 other crystals with direct gaps over 1.2 eV, it missed the refractive index measured below the gap by 3% on average."}, "notes": ["In a magnet one shift for all transitions is crude, and those within an ion's own shell, which colour many such crystals, are missing.", "The onsets share the error of HSE06's gap. In our tests on seven magnetic oxides of Ti or V, HSE06's gap was 0.9 to 2.2 eV wider than the measured one.", "Coordinates of k are in the reciprocal axes of the conventional cell.", "The remaining notes are on the crystal's structure and ground state.", "In our tests on five chlorides and bromides, the gap in r²SCAN with a U was up to 1.5 eV too narrow. We have tested no fluoride, whose gap may be several eV too narrow.", "r²SCAN+U can choose the wrong magnetic order, or give one to a crystal that really has none.", "A U can give moments to a compound with one d electron that really has none, as it does the metal SrVO₃, and VO₂, whose ions really pair."], "caution": "The crystal's structure or ground state is in some doubt; see the notes after the results.", "values": {"refractive_index_at_long_wavelengths": 1.55, "electronic_permittivity": 2.39, "refractive_index_at_589_nm": 1.56, "refractive_index_at_589_nm_by_polarisation": {"across c": 1.5, "along c": 1.67}, "birefringence_at_long_wavelengths": 0.154, "birefringence_at_589_nm": 0.167, "abbe_number": 57, "onset_of_direct_absorption_at_1_per_μm_eV": 6.49, "onset_above_band_gap_eV": 2.3, "onset_of_direct_absorption_at_10_per_μm_eV": 6.53, "direct_absorption_at_589_nm_per_μm": 0, "efficiency_of_an_ideal_solar_cell_0.5_μm_thick_by_direct_absorption_percent": 0.0}, "structure": {"cell": {"a": 5.979, "c": 8.342}, "sites": [["Rb", "4b", 0, 0.5, 0], ["Na", "2a", 0, 0, 0.2486], ["V", "2a", 0, 0, 0.7335], ["O", "2a", 0, 0, 0.5369], ["F", "2a", 0, 0, 0.9765], ["F", "8c", 0.229, 0.229, 0.7574]], "relaxed_in": "r²SCAN+U (U = 1 eV on V)", "starting_structure": "a calculated one from the Alexandria database"}, "ground_state": {"method": "r²SCAN+U", "program": "dft", "energy_above_hull_meV_per_atom": 0, "magnetic_order": "ferromagnetic", "kind_of_order_is_decided_in_this_method": false}, "notes_on_the_results": {"notes": ["Every transition is moved up by 1.85 eV, which makes the least direct gap 4.18 eV, as in HSE06. That is also its band gap.", "The transition across r²SCAN+U's least direct gap, at the zone-boundary point k = (0.5, 0.5, 0), is forbidden or nearly so: its Kane energy 2|p|²/m is under 0.01 eV. No transition at that point up to 3.0 eV higher has a mean Kane energy of 1 eV.", "Direct absorption that is under 1 per μm, but can still matter in a thick piece, begins at the least direct gap of 4.18 eV.", "Some polarisation reaches 1 per μm at 6.48 eV, and at 6.61 eV all of them do, a spread of 0.13 eV. By axis, it is first reached at 6.61 eV across c and 6.48 eV along c.", "Up to 11 eV, the mean ε₂, smoothed by 0.1 eV, has 5 peaks, of which the lowest in energy and the most prominent are 2.1 at 6.7 eV, 1.8 at 7.5 eV, 2.5 at 9.4 eV and 2.1 at 10.2 eV.", "The remaining notes are on the crystal's structure and ground state.", "The magnetic order is undecided, since the lowest states are too close to rank with confidence.", "The gap depends on the order: in r²SCAN+U and on the same k-points, another state, with opposed spins and no net moment, has a gap that is 0.10 eV wider."]}, "run_times": {"this_property": ["HSE06 single point with band energies (10 atoms, 75 k-points, bands at 4 k-points, spin-polarised): 37 s on 16 vCPUs (Intel Xeon).", "r²SCAN+U single point with independent-particle optics (10 atoms, 384 k-points, 192-point k-mesh for the optics, 78 bands, k·p interpolation between the k-points, spin-polarised): 88 s on 4 vCPUs (Intel Xeon).", "r²SCAN+U single point with independent-particle optics (10 atoms, 384 k-points, 1 k-point for the optics, 21 empty bands, spin-polarised): 81 s on 4 vCPUs (Intel Xeon).", "Together these used 21 vCPU-minutes."]}}